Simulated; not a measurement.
{"material": "amorphous SiO₂/largely crystalline HfO₂ with an oxide layer of 50% Be and 50% Zr", "family": "dipole layers between amorphous silica and largely crystalline hafnia", "design": {"dopant": "Zr", "codopant": "Be", "share": 50}, "added_cations_1e14_per_cm2": {"Be": 3.63, "Zr": 3.63}, "method": "Learned potentials made this structure. NEP89 quenched the two films, and PET-MAD relaxed them, and then, with every mass set to 25 u, melted the middle of the stack at 5000 K, held it at 3200 K for 4.5 ps, cooled it to 1400 K in 9 ps and then to 100 K, and relaxed it. r²SCAN at 500 eV (PAW, Γ point, dipole correction) then relaxed it for up to 12 steps, towards 0.12 eV/Å. Atoms tagged 0 stayed where the potentials put them, and those tagged 2 moved as one body. The undoped stacks' and crystalline oxides' values were calculated beforehand in the DFT code, with the same PAW files. A threshold shift is the vacuum step of a blank, which is the same stack with a layer of HfO₂, less this stack's.", "check_against_measurements": "This method missed its check: for six elements, differences between mean shifts were 0.32 V off, where 0.25 was allowed and predicting no change gives 0.44. That supports a large change's direction, and not its size. The other quantities are unchecked. No measured shift was compared for Be. No measured shift was compared for Zr.", "limits": "There is no silicon channel, gate metal or fixed charge, and the layer was put at the interface by hand. The potentials have no explicit long-range electrostatics. PET-MAD's energies favour large dipoles more than r²SCAN's do, so it probably exaggerates differences between layers. The slab's free faces can set its gap. The melt's height is fixed by an assumed volume for each oxide, which the added thickness mostly repeats.", "note": "This is one small glass. Its step scatters from glass to glass by 0.6 to 1.2 V, depending on the layer, so only the mean of many is a prediction. A state's shares are as the DFT code divides it among the atoms, and another division would give other shares.", "zero_of_the_shifts": "The blank only adds HfO₂ to HfO₂, which should shift nothing, yet its vacuum step lies 0.26 ± 0.05 V from that of the stack with no layer, for an unknown cause. So the zero of these shifts is unsure by about that much, and those from the blank were mostly more negative than the measured ones.", "threshold_shift_of_all_cells_V": {"mean": 0.034, "standard_error": 0.067, "cells": 128, "mean_from_the_stack_with_no_layer": 0.299}, "r2SCAN": {"vacuum_step_hafnia_less_silica_eV": -1.461, "slab_gap_eV": 4.111, "highest_filled_state_shares": {"O": 0.95, "Si": 0.03, "Hf": 0.0, "Zr": 0.0, "Be": 0.01}, "lowest_empty_state_shares": {"O": 0.36, "Si": 0.0, "Hf": 0.26, "Zr": 0.37, "Be": 0.01}, "threshold_shift_V": 0.492, "largest_force_left_eV_per_angstrom": 0.117, "dopants": {"Be": {"effective_coordination_number": 3.12, "oxygen_bond_angstrom": 1.562, "share_of_its_oxygens_on_Si": 0.45, "share_of_its_oxygens_on_Hf": 0.64}, "Zr": {"effective_coordination_number": 5.08, "oxygen_bond_angstrom": 2.056, "share_of_its_oxygens_on_Si": 0.1, "share_of_its_oxygens_on_Hf": 0.9}}, "Si_O_Si_bridges": 44, "oxygens_on_one_Si": 8, "O_O_bonds": 0}, "structure_from_the_learned_potentials": {"cell_angstrom": [10.5, 10.5, 29.0], "elements": "O O O Si O O Si O O Si Si Si O O Si Si O Si O Si O Si Si Si O O Si O Si O O O Si Si O O Si O O Si O O Si O O O O O O O O O O Si O Si Si O O Si O O O O O O O O Si O O O O Hf Hf O O O O O O O O Hf Hf O O Hf O O O Hf O O O O Hf Hf O O O O Hf O Hf O O O Hf O Hf Hf O O O O O Hf Hf Hf O O O Hf Hf O O Hf O Hf O O O Hf O Hf O O O O Hf O Hf O O Zr O O O O Zr O Be O Zr Be Be O O Be Zr O O O", "tags": "01101111001111000100001000001101110101111011110100001100111001111000101021211221222121121211111111222211122221221211122112212211122222112112221111111111111111111111", "positions_angstrom": [[9.99, 1.163, 5.626], [7.521, 0.855, 11.409], [0.482, 9.712, 14.471], [6.334, 0.602, 7.416], [10.336, 8.297, 9.605], [7.692, 2.813, 13.01], [8.075, 4.312, 12.245], [2.25, 0.082, 12.615], [8.33, 4.993, 8.119], [7.31, 4.896, 9.383], [0.21, 1.644, 9.493], [4.463, 8.354, 10.283], [8.022, 8.997, 10.187], [0.277, 3.03, 10.341], [10.016, 8.405, 8.007], [2.273, 7.023, 7.236], [2.165, 5.665, 6.338], [7.341, 7.661, 10.783], [5.89, 4.426, 8.702], [10.462, 2.546, 6.415], [2.137, 4.033, 8.407], [7.879, 7.685, 6.193], [3.361, 3.267, 11.784], [8.198, 4.75, 6.502], [9.816, 9.944, 7.506], [5.176, 10.099, 6.864], [4.969, 8.501, 7.086], [7.59, 0.715, 6.398], [8.51, 1.367, 12.604], [7.03, 6.406, 9.843], [8.616, 7.689, 7.63], [2.123, 1.159, 15.233], [0.281, 3.24, 11.944], [9.982, 8.271, 11.23], [2.608, 6.528, 8.761], [7.766, 4.034, 10.665], [9.007, 10.452, 6.181], [1.825, 3.332, 12.44], [3.554, 4.365, 10.576], [7.977, 0.088, 10.044], [3.521, 1.802, 11.109], [3.49, 7.952, 6.642], [2.059, 6.72, 11.752], [8.706, 7.228, 11.609], [9.366, 0.802, 9.74], [8.488, 0.341, 13.849], [8.546, 9.016, 5.429], [10.044, 1.858, 12.461], [6.987, 0.029, 8.781], [0.841, 7.789, 7.285], [8.214, 6.169, 5.659], [1.482, 3.083, 6.054], [7.098, 5.391, 12.917], [1.914, 10.357, 14.213], [6.249, 7.796, 6.348], [5.566, 3.624, 7.303], [2.451, 5.107, 9.594], [5.837, 8.182, 11.198], [0.865, 7.772, 11.921], [2.477, 4.132, 6.823], [10.492, 2.224, 7.998], [9.714, 9.622, 12.058], [3.716, 9.802, 10.459], [1.45, 0.686, 10.002], [4.551, 3.346, 12.897], [5.664, 2.043, 7.616], [4.088, 3.887, 6.675], [4.992, 8.235, 8.675], [2.692, 0.417, 11.065], [6.736, 4.058, 6.255], [1.4, 5.586, 10.735], [9.41, 3.754, 6.072], [3.582, 0.459, 21.557], [8.773, 0.322, 19.258], [2.17, 5.716, 22.042], [10.146, 5.76, 19.56], [2.406, 0.374, 17.693], [8.791, 2.217, 23.522], [8.793, 9.213, 23.523], [3.996, 5.069, 15.206], [1.055, 0.466, 21.757], [6.306, 3.968, 21.757], [0.733, 9.217, 23.569], [5.776, 2.469, 14.251], [10.086, 0.466, 23.149], [7.657, 10.282, 17.543], [5.149, 7.139, 18.408], [2.171, 9.216, 22.042], [7.53, 5.679, 19.913], [8.792, 5.718, 23.524], [10.222, 2.686, 15.806], [9.213, 3.998, 19.473], [0.254, 3.091, 18.665], [6.715, 6.38, 16.192], [8.126, 2.155, 19.805], [2.482, 7.995, 17.737], [3.442, 7.56, 19.372], [7.265, 10.369, 15.503], [8.834, 7.46, 21.565], [3.541, 9.214, 23.515], [8.834, 0.461, 21.566], [0.732, 2.217, 23.57], [0.957, 9.24, 18.139], [7.504, 9.29, 19.901], [9.126, 7.404, 19.489], [6.307, 0.468, 21.757], [3.581, 3.963, 21.559], [1.053, 3.966, 21.754], [4.834, 7.466, 23.144], [8.094, 4.29, 17.754], [7.422, 9.217, 22.05], [2.169, 2.217, 22.042], [9.152, 5.456, 15.324], [5.98, 2.216, 23.57], [2.552, 5.764, 19.847], [7.682, 7.469, 18.056], [10.318, 0.501, 17.865], [4.834, 0.465, 23.142], [10.086, 3.965, 23.148], [0.993, 2.052, 17.097], [2.713, 2.164, 19.881], [1.056, 7.465, 21.756], [6.307, 7.468, 21.759], [6.462, 5.613, 18.192], [4.834, 3.966, 23.143], [5.981, 5.716, 23.571], [9.701, 4.391, 12.412], [5.9, 5.792, 14.525], [10.174, 7.786, 17.519], [7.421, 2.217, 22.049], [3.539, 2.214, 23.512], [3.541, 5.717, 23.514], [0.734, 5.715, 23.569], [10.086, 7.465, 23.148], [2.573, 3.514, 17.2], [6.131, 9.052, 18.299], [3.583, 7.462, 21.557], [4.747, 9.196, 19.746], [2.224, 9.304, 19.889], [8.831, 3.964, 21.566], [7.422, 5.717, 22.051], [5.981, 9.218, 23.57], [3.575, 0.357, 19.439], [8.303, 8.655, 15.047], [4.411, 2.486, 15.737], [3.144, 3.992, 19.142], [3.412, 7.332, 11.013], [5.442, 9.2, 16.225], [7.431, 1.849, 15.651], [4.544, 7.286, 14.332], [4.003, 0.535, 16.164], [5.539, 0.495, 14.507], [3.616, 3.8, 16.021], [10.107, 9.192, 19.679], [8.734, 7.162, 16.197], [9.726, 9.769, 13.587], [3.352, 6.197, 14.312], [4.975, 4.338, 18.599], [2.44, 6.099, 13.164], [4.43, 8.568, 15.102], [8.512, 3.631, 15.89], [4.989, 0.534, 18.023], [3.187, 9.496, 14.913], [6.531, 4.044, 15.202]]}, "structure_after_r2SCAN": {"cell_angstrom": [10.5, 10.5, 29.0], "elements": "O O O Si O O Si O O Si Si Si O O Si Si O Si O Si O Si Si Si O O Si O Si O O O Si Si O O Si O O Si O O Si O O O O O O O O O O Si O Si Si O O Si O O O O O O O O Si O O O O Hf Hf O O O O O O O O Hf Hf O O Hf O O O Hf O O O O Hf Hf O O O O Hf O Hf O O O Hf O Hf Hf O O O O O Hf Hf Hf O O O Hf Hf O O Hf O Hf O O O Hf O Hf O O O O Hf O Hf O O Zr O O O O Zr O Be O Zr Be Be O O Be Zr O O O", "tags": "01101111001111000100001000001101110101111011110100001100111001111000101021211221222121121211111111222211122221221211122112212211122222112112221111111111111111111111", "positions_angstrom": [[9.99, 1.163, 5.626], [7.562, 0.919, 11.38], [0.396, 9.539, 14.403], [6.334, 0.602, 7.416], [10.313, 8.336, 9.598], [7.82, 2.844, 13.008], [8.148, 4.307, 12.158], [2.097, -0.004, 12.411], [8.33, 4.993, 8.119], [7.31, 4.896, 9.383], [0.249, 1.651, 9.471], [4.46, 8.364, 10.276], [7.992, 9.006, 10.185], [0.353, 3.044, 10.302], [10.016, 8.405, 8.007], [2.273, 7.023, 7.236], [2.165, 5.665, 6.338], [7.329, 7.659, 10.778], [5.89, 4.426, 8.702], [10.462, 2.546, 6.415], [2.137, 4.033, 8.407], [7.879, 7.685, 6.193], [3.397, 3.343, 11.75], [8.198, 4.75, 6.502], [9.816, 9.944, 7.506], [5.176, 10.099, 6.864], [4.969, 8.501, 7.086], [7.59, 0.715, 6.398], [8.63, 1.361, 12.543], [7.02, 6.396, 9.852], [8.616, 7.689, 7.63], [2.002, 1.07, 14.92], [0.351, 3.275, 11.897], [9.932, 8.327, 11.212], [2.608, 6.528, 8.761], [7.82, 3.975, 10.597], [9.007, 10.452, 6.181], [1.884, 3.381, 12.418], [3.548, 4.397, 10.52], [8.0, 0.101, 10.029], [3.596, 1.81, 11.234], [3.49, 7.952, 6.642], [1.986, 6.767, 11.711], [8.7, 7.238, 11.594], [9.426, 0.772, 9.751], [8.544, 0.437, 13.839], [8.546, 9.016, 5.429], [10.146, 1.874, 12.393], [6.987, 0.029, 8.781], [0.841, 7.789, 7.285], [8.214, 6.169, 5.659], [1.482, 3.083, 6.054], [7.104, 5.369, 12.738], [1.769, 10.226, 13.986], [6.249, 7.796, 6.348], [5.566, 3.624, 7.303], [2.418, 5.121, 9.573], [5.823, 8.162, 11.205], [0.834, 7.857, 11.866], [2.477, 4.132, 6.823], [10.492, 2.224, 7.998], [9.607, 9.647, 12.07], [3.783, 9.849, 10.405], [1.562, 0.755, 9.869], [4.639, 3.638, 12.787], [5.664, 2.043, 7.616], [4.088, 3.887, 6.675], [4.992, 8.235, 8.675], [2.731, 0.446, 10.984], [6.736, 4.058, 6.255], [1.358, 5.617, 10.69], [9.41, 3.754, 6.072], [3.387, 0.264, 21.1], [8.625, 0.139, 18.854], [1.975, 5.52, 21.585], [9.954, 5.562, 19.152], [2.242, 0.171, 17.282], [8.596, 2.022, 23.065], [8.598, 9.018, 23.066], [3.754, 4.988, 15.085], [0.86, 0.271, 21.3], [6.111, 3.772, 21.3], [0.538, 9.022, 23.112], [5.714, 2.361, 14.04], [9.892, 0.27, 22.692], [7.51, 10.097, 17.176], [4.988, 6.948, 17.944], [1.976, 9.02, 21.586], [7.309, 5.515, 19.427], [8.597, 5.522, 23.068], [10.087, 2.505, 15.424], [9.002, 3.814, 19.03], [0.024, 2.859, 18.291], [6.578, 6.333, 15.635], [7.909, 1.961, 19.376], [2.305, 7.785, 17.268], [3.268, 7.358, 18.896], [7.129, 10.274, 15.193], [8.639, 7.265, 21.108], [3.346, 9.018, 23.058], [8.64, 0.266, 21.109], [0.537, 2.022, 23.113], [0.767, 9.031, 17.662], [7.342, 9.084, 19.473], [8.938, 7.195, 19.027], [6.112, 0.273, 21.3], [3.386, 3.768, 21.102], [0.858, 3.77, 21.297], [4.639, 7.27, 22.687], [7.966, 4.159, 17.302], [7.227, 9.022, 21.593], [1.974, 2.022, 21.585], [9.089, 5.305, 14.958], [5.785, 2.021, 23.114], [2.388, 5.572, 19.398], [7.511, 7.293, 17.571], [10.151, 0.306, 17.454], [4.639, 0.27, 22.686], [9.892, 3.77, 22.691], [0.826, 1.868, 16.742], [2.51, 1.96, 19.446], [0.861, 7.27, 21.299], [6.112, 7.272, 21.302], [6.301, 5.424, 17.637], [4.639, 3.77, 22.686], [5.786, 5.52, 23.114], [9.764, 4.425, 12.314], [5.605, 5.568, 14.097], [9.978, 7.58, 17.064], [7.226, 2.022, 21.592], [3.344, 2.019, 23.056], [3.346, 5.522, 23.057], [0.539, 5.52, 23.112], [9.891, 7.27, 22.691], [2.393, 3.302, 16.885], [5.98, 8.831, 17.9], [3.388, 7.266, 21.101], [4.559, 8.99, 19.294], [2.038, 9.084, 19.43], [8.636, 3.769, 21.109], [7.226, 5.521, 21.594], [5.786, 9.023, 23.113], [3.382, 0.157, 19.011], [8.314, 8.65, 14.564], [4.236, 2.378, 15.362], [3.047, 3.799, 18.781], [3.374, 7.378, 11.02], [5.326, 9.086, 15.87], [7.173, 1.747, 15.465], [4.377, 7.157, 14.096], [3.873, 0.436, 15.824], [5.44, 0.392, 14.148], [3.412, 3.656, 15.739], [9.937, 8.977, 19.225], [8.569, 7.033, 15.684], [9.51, 9.579, 13.652], [3.135, 6.155, 14.274], [4.845, 4.157, 18.149], [2.226, 6.098, 13.124], [4.312, 8.461, 14.805], [8.413, 3.496, 15.451], [4.827, 0.426, 17.654], [3.079, 9.388, 14.618], [6.338, 3.972, 15.042]]}, "run_times": ["melt and quench of 2 cells with the learned potential PET-MAD, 64 runs (164 atoms): 2,131 to 5,766 s each on 4 vCPUs (AMD EPYC, Intel Xeon).", "r²SCAN relaxation, 128 runs (164 atoms): 101 to 643 s each on 16 vCPUs (AMD EPYC, Intel Xeon).", "HSE06 single point, 4 runs (164 atoms): 531 to 794 s each on 16 vCPUs (AMD EPYC, Intel Xeon)."]}